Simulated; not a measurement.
{"formula": "BaNb2N4", "space_group": "Cc", "property": "surface energy and band edges", "of": {"face": "(1 1 0)", "terminations": ["N, with Nb at 0.81 Å beneath it as cut", "Ba, with N at 0.57 Å beneath it as cut"]}, "method": {"name": "r²SCAN on a slab", "program": "dft"}, "notes": ["The slab's two sides differ, so its energy and stress are their means, and any pair of numbers is in the order of the terminations.", "The slab is bare and stoichiometric. A learned potential (PET-OMat) chose its cut.", "The remaining notes are on the crystal's structure and ground state.", "The gap in r²SCAN is typically 20 to 30% too narrow, by our tests."], "caution": "Some of these results are doubtful; see the notes after them.", "values": {"mean_surface_energy_J_per_m2": null, "ionisation_energy_eV": null, "electron_affinity_eV": null}, "structure": {"cell": {"a": 8.488, "b": 13.974, "c": 6.138, "beta": 131.95}, "sites": [["Ba", "4a", 0, 0.1119, 0], ["Nb", "4a", 0.0862, 0.434, 0.7218], ["Nb", "4a", 0.2708, 0.2239, 0.7625], ["N", "4a", 0.0292, 0.2394, 0.3504], ["N", "4a", 0.197, 0.4816, 0.5495], ["N", "4a", 0.2236, 0.3169, 0.9425], ["N", "4a", 0.2859, 0.0954, 0.912]], "relaxed_in": "r²SCAN", "starting_structure": "a calculated one from the Alexandria database", "slab": {"atoms": 42, "thickness_A": 17.3, "surface_cell": {"a": 6.14, "b": 8.18, "gamma": 69.7}}}, "ground_state": {"method": "r²SCAN", "program": "dft", "energy_above_hull_meV_per_atom": 39, "magnetic_order": "none"}, "notes_on_the_results": {"notes": ["As cut, the slab has an electric field inside, from a polar cut or from charge that passes between its sides, and it wasn't relaxed. Another termination of this face needn't have one. Such a field tilts a slab's levels, and makes its energy depend on its thickness. So its figures are unreliable, and none is given as a value.", "The cut breaks 6.4 Ba–N (2.83 to 3.08 Å) and 4.2 Nb–N (1.93 to 1.94 Å) bonds per nm², besides 4.2 Ba–N (3.53 to 3.58 Å) contacts, for the two new faces together.", "The remaining notes are on the crystal's structure and ground state.", "The crystal lies 39 meV per atom above another structure of this formula, one from the Materials Project in space group Pa-3."], "on_the_method": {"known_error": "None applies, since it gives no value."}}, "run_times": {"this_property": ["The learned potential PET-OMat, first guess at the structure, which DFT may not use (14 atoms): 9 s on 4 vCPUs (Intel Xeon).", "The learned potential PET-OMat, screening and relaxations of candidate slabs, 5 runs (at most 128 atoms): from 89 s (1 face) to 6.8 min (12 faces) on 16 vCPUs, summing to 15 min.", "r²SCAN single point, 19 runs: from 8 s (28 atoms, 16 k-points, cell with vacuum) to 3.4 min (28 atoms, 432 k-points) on 16 vCPUs, summing to 24 min.", "r²SCAN single point, 6 runs: from 9 s (28 atoms, 4 k-points, cell with vacuum) to 15 s (14 atoms, 63 k-points) on 4 vCPUs (AMD EPYC), summing to 73 s.", "r²SCAN relaxation in a fixed cell, 2 runs (9 k-points, cell with vacuum): 20 s (28 atoms, 6 steps) and 37 s (42 atoms, 7 steps) on 16 vCPUs (Intel Xeon).", "r²SCAN single point with band energies (42 atoms, 16 k-points, bands at 20 k-points, cell with vacuum): 30 s on 16 vCPUs (AMD EPYC).", "r²SCAN single point with band energies, 2 runs (14 atoms, bands at 1 k-point): 7 s (45 k-points) and 7 s (36 k-points) on 4 vCPUs (AMD EPYC).", "HSE06 single point with band energies (14 atoms, 45 k-points, bands at 2 k-points): 28 s on 16 vCPUs (Intel Xeon).", "HSE06 single point (28 atoms, 4 k-points, cell with vacuum): 13 s on 16 vCPUs (AMD EPYC).", "Together these used 11 vCPU-hours.", "These runs were for 7 cuts of its faces together."]}}